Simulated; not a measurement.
{"formula": "Co6Ge2P", "space_group": "P-62m", "property": "magnetic ground state among collinear orders", "method": {"name": "r²SCAN", "program": "dft", "known_error": "On metals of V to Ni other than oxides and halides in our tests, it told rightly whether a magnet has a net moment or is an antiferromagnet in 82 of 96, made strong magnets' net moments 14% too large on average, and gave moments to 13 of 22 that have no magnetic order. Its competing phases and elements may have used any of our builds. Put on one zero, their energies agreed within 0.13 meV per atom in nine of ten, but about one magnetic run in fifty ended in another state."}, "notes": ["The moments are spins alone, and a site's is that within a sphere whose radius is about 0.4 of its atom's shortest bond.", "A label such as Co1 counts that element's sites, in the structure's order.", "Moments that are too large can reverse the polarisation's sign, as they do in iron.", "r²SCAN puts the magnetic metals Cr, Fe and Co too low in energy beside many of their compounds, so one that has been made can seem unstable, most of all where that element is among its competing phases.", "In our tests r²SCAN made most magnetic metals' net moments too large, a few by over half. A weak moment can be several times too large, and even a large one may not be real."], "caution": "Some of these results are doubtful; see the notes after them.", "structure": {"cell": {"a": 5.932, "c": 3.383}, "sites": [["Co", "3f", 0.2434, 0, 0], ["Co", "3g", 0.6085, 0, 0.5], ["Ge", "2c", "1/3", "2/3", 0], ["P", "1b", 0, 0, 0.5]], "relaxed_in": "r²SCAN", "starting_structure": "a guess, made by putting other elements into another crystal's structure, and relaxing or resizing it with learned potentials"}, "values": {"magnetic_order": "ferromagnetic", "kind_of_order_is_decided_in_this_method": true, "net_moment_μB_per_formula_unit": 5.5, "magnetisation_T": 0.62, "site_moments_μB": {"Co1": [0.78, 0.66], "Co2": [1.37, 1.2], "Ge": -0.04}, "spin_polarisation_at_fermi_level_percent": -52, "list_of_orders": [{"order": "parallel spins", "energy_meV_per_magnetic_atom": -4.8}, {"order": "spins opposed in none of the Co1–Co1 pairs at 2.49 Å, half of the Co1–Co2 pairs at 2.65 Å, half at 2.74 Å and none of the Co2–Co2 pairs at 3.16 Å", "energy_meV_per_magnetic_atom": 43}, {"order": "spins opposed in all of the Co1–Co1 pairs at 2.49 Å, 1/4 of the Co1–Co2 pairs at 2.65 Å, none at 2.74 Å and 1/3 of the Co2–Co2 pairs at 3.16 Å (0.8 to 1.5 μB on only 5/6 of the Co)", "energy_meV_per_magnetic_atom": 44}]}, "ground_state": {"method": "r²SCAN", "program": "dft", "energy_above_hull_meV_per_atom": 81}, "notes_on_the_results": {"notes": ["By their coarse meshes of k-points, the list's energies can be several meV off.", "The polarisation is averaged over about 0.1 eV, and is negative since it favours the minority spin.", "This is the lowest state found from ten collinear starts. The list's distances and energies, per Co, are from rougher runs with fewer k-points, on the structure to which parallel spins first relaxed. The lowest of them is this state. The list leaves out further states, from +62 up.", "Parallel spins gain 7.1 meV per Co by a distortion that changes the crystal's symmetry, to which an opposed start led. No other order was obtained there, so none is compared with it.", "A distortion to a lower symmetry strains the crystal by up to 0.5% and shifts atoms by up to 0.03 Å, which is averaged out in the structure that is given."]}}